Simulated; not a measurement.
{"material": "amorphous Ta₇₅Ba₂₅ oxide", "family": "amorphous high-κ oxides", "design": {"base": "Ta", "second": "Ba", "second_percent": 25, "third": null, "third_percent": 0, "fourth": null, "fourth_percent": 0, "nitrogen": 0}, "nominal_atomic_percent": {"Ba": 8.0, "O": 68.0, "Ta": 24.0}, "method": "One cell of this glass, which learned potentials quenched from the melt and DFT then relaxed. One cell's values scatter about the glass's. Springs kept the hot anions from pairing. So fast a quench leaves more disorder than a real glass has, and the composition may really crystallise or unmix. VASP then calculated the cells in r²SCAN+rVV10 at one k-point, without spin. A cell counts as relaxed if no force is over 0.15 eV/Å. A learned potential proposes how the ions follow a strain or a field, and directions in which it slides are pinned. That can leave one cell's modulus a fifth too high. The moduli are Voigt's averages, an upper bound. Neighbours are counted within 1.32 times the cation's usual distance to its three nearest anions, and their means are over the cations. The mean bond length averages each kind of bond's median. The formation energy is from the elements' crystals and molecules, whose runs had their own cutoff and k-meshes, with no correction. The electrons' responses are plain r²SCAN's. The spectrum is of independent electrons on a finer mesh, with the empty bands raised by HSE06's shift. Tauc's line is fitted where α is 30,000 to 200,000 per cm, and no gap is given where it ends well below the cells' lowest transitions. The index is at 633 nm, from ε∞ in a finite field, with that spectrum's dispersion.", "check_against_measurements": {"summary": "Against measurements on dense films and bulk glasses of oxides and oxynitrides, this method's mean error, and its root-mean-square error in a change, were: density 1% low and 5% (45 cases); Young's modulus 18% low and 21% (29 cases); index 1% high and 3% (34 cases); dielectric constant κ 3% low and 37% (76 cases); Tauc gap 13% low and 23% (31 cases, and 1 with no value). Over amorphous materials of all sorts, they were 1% high and 2% for 50 bond lengths, and 1% high and 13% for 53 coordination numbers. No formation energy or thermal conductivity was compared.", "properties": {"density": {"bar": "met", "least_change_taken_as_resolved": "12%"}, "Young's modulus": {"bar": "missed, with an error in a change of 21% (23% among films), against a bar of 11% and 64% for predicting no change", "least_change_taken_as_resolved": "26%"}, "refractive index": {"bar": "missed, with an error in a change of 4.1% among films, against a bar of 3.5% and 19% for predicting no change", "least_change_taken_as_resolved": "7%"}, "dielectric constant κ": {"bar": "missed, with an error in a change of 37% (45% among films), against a bar of 15% and 90% for predicting no change", "least_change_taken_as_resolved": "57%"}, "Tauc gap": {"bar": "missed, with an error in a change of 23%, against a bar of 9% and 39% for predicting no change", "least_change_taken_as_resolved": "26%"}, "mean bond length": {"bar": "missed, with an error in a change of 2.7% among films, against a bar of 2% and 22% for predicting no change", "least_change_taken_as_resolved": "4%"}, "mean coordination number": {"bar": "missed, with an error in a change of 13% (15% among films), against a bar of 10% and 69% for predicting no change", "least_change_taken_as_resolved": "17%"}}}, "atoms_in_the_cell": {"Ba": 8, "O": 68, "Ta": 24}, "density_g_per_cm3": 7.151, "youngs_modulus_gpa": 59.264, "mean_coordination": 6.219, "mean_bond_length_angstrom": 2.237, "formation_energy_ev_per_atom": -3.156, "static_dielectric_constant": 20.139, "refractive_index": 2.007, "tauc_gap_ev": 4.924, "bulk_modulus_gpa": 63.44, "shear_modulus_gpa": 22.043, "electronic_dielectric_constant": 3.884, "hse06_gap_between_levels_at_gamma_ev": 4.711, "failures": [], "structure_from_the_learned_potential": {"cubic_cell_side_angstrom": 11.579, "positions_angstrom": {"Ba": [[2.932, 0.909, 9.039], [1.583, 8.596, 8.892], [7.479, 9.779, 4.411], [9.234, 8.029, 8.948], [2.796, 6.792, 2.445], [8.868, 3.787, 2.29], [2.405, 10.945, 4.865], [5.489, 1.097, 1.929]], "O": [[4.28, 9.017, 9.881], [6.21, 3.011, 11.213], [9.124, 3.902, 11.009], [8.67, 7.671, 0.04], [8.805, 0.856, 6.702], [8.376, 1.616, 0.396], [4.673, 5.373, 4.112], [7.772, 5.393, 4.126], [1.691, 3.167, 5.407], [3.605, 0.972, 6.536], [5.464, 9.723, 1.051], [3.307, 4.543, 7.08], [7.969, 0.857, 9.522], [10.816, 11.235, 0.548], [4.259, 0.083, 11.069], [2.52, 4.219, 3.169], [2.86, 10.336, 1.747], [8.74, 4.762, 6.486], [9.78, 9.098, 1.93], [9.242, 2.84, 8.547], [2.312, 6.102, 5.11], [9.519, 2.78, 4.689], [1.128, 6.039, 7.424], [4.599, 3.065, 5.099], [0.216, 2.571, 3.024], [10.832, 3.051, 6.766], [11.285, 4.968, 4.799], [4.091, 5.566, 0.405], [3.701, 2.878, 1.001], [3.292, 3.547, 9.824], [9.732, 7.44, 4.039], [10.491, 5.696, 0.765], [6.073, 5.153, 6.428], [7.09, 8.069, 2.503], [11.252, 8.122, 10.748], [5.28, 5.264, 9.878], [3.278, 7.951, 0.194], [5.394, 7.251, 8.38], [10.151, 10.083, 4.874], [6.473, 3.313, 3.011], [8.422, 0.073, 2.703], [6.442, 10.034, 6.795], [6.975, 2.754, 5.714], [0.316, 7.751, 2.072], [0.702, 8.092, 4.701], [7.893, 10.271, 0.208], [11.166, 2.43, 10.457], [6.727, 10.003, 9.221], [9.195, 10.233, 7.655], [2.87, 6.309, 9.453], [5.497, 0.213, 4.534], [7.946, 6.061, 8.718], [0.493, 10.419, 2.844], [7.694, 7.642, 6.092], [11.309, 0.538, 8.207], [6.067, 7.406, 11.298], [1.81, 10.333, 10.976], [6.872, 3.528, 8.754], [3.715, 9.668, 7.424], [6.152, 0.936, 7.541], [1.336, 2.98, 8.324], [0.374, 5.013, 9.733], [1.508, 1.196, 0.846], [10.393, 6.988, 6.593], [2.855, 1.407, 3.199], [11.558, 0.848, 5.413], [0.989, 3.89, 0.766], [0.449, 9.981, 6.913]], "Ta": [[3.849, 9.987, 0.115], [0.424, 6.428, 5.667], [10.973, 8.912, 3.465], [5.336, 9.135, 8.086], [8.984, 11.528, 0.997], [11.189, 4.248, 11.197], [2.14, 4.783, 8.502], [1.097, 11.023, 1.029], [5.264, 1.398, 5.9], [7.918, 2.688, 10.182], [8.842, 6.464, 5.446], [6.4, 5.337, 8.253], [4.498, 3.906, 11.199], [6.21, 4.357, 4.53], [10.611, 11.025, 6.509], [11.147, 2.31, 8.565], [3.128, 4.395, 5.048], [8.76, 2.895, 6.479], [7.095, 8.563, 0.799], [10.476, 7.61, 0.722], [7.566, 11.308, 8.035], [4.39, 7.022, 10.506], [11.494, 2.697, 4.889], [2.049, 2.654, 2.152]]}}, "structure_relaxed_by_dft": {"cubic_cell_side_angstrom": 11.488, "positions_angstrom": {"Ba": [[3.072, 0.793, 8.902], [1.622, 8.47, 8.766], [7.391, 9.683, 4.311], [9.106, 7.859, 8.635], [2.189, 6.462, 2.094], [8.953, 3.296, 2.35], [2.446, 10.737, 4.782], [5.32, 0.964, 1.862]], "O": [[4.287, 8.857, 9.836], [6.182, 2.886, 11.09], [9.063, 3.929, 11.085], [8.529, 8.376, 11.345], [8.757, 0.89, 6.776], [8.506, 1.478, 0.312], [4.72, 5.303, 3.977], [7.856, 5.198, 3.99], [1.659, 3.307, 5.413], [3.547, 0.974, 6.394], [5.097, 9.312, 1.285], [3.392, 4.568, 6.953], [7.863, 0.828, 9.481], [10.611, 10.642, 0.342], [4.291, 11.394, 11.036], [2.538, 4.071, 3.102], [2.683, 10.191, 1.799], [8.717, 4.806, 6.501], [9.437, 9.334, 2.125], [9.243, 2.856, 8.664], [2.321, 6.12, 4.884], [9.443, 2.782, 4.85], [1.181, 6.013, 7.255], [4.576, 3.009, 4.982], [0.178, 2.562, 3.103], [10.738, 3.078, 6.863], [11.13, 5.0, 4.721], [4.043, 5.432, 0.377], [3.503, 2.726, 0.86], [3.3, 3.474, 9.661], [9.793, 7.362, 3.837], [10.43, 6.148, 0.5], [6.084, 5.088, 6.295], [7.091, 7.796, 2.508], [11.084, 8.238, 10.317], [5.28, 5.111, 9.775], [3.132, 7.755, 0.095], [5.418, 7.133, 8.315], [10.007, 10.03, 4.954], [6.454, 3.122, 2.942], [9.05, 0.574, 2.814], [6.547, 9.819, 6.785], [6.931, 2.69, 5.688], [0.301, 8.427, 1.691], [0.741, 8.11, 4.472], [7.266, 10.526, 1.186], [11.166, 2.546, 10.493], [6.66, 9.932, 9.238], [9.202, 10.171, 7.695], [2.904, 6.187, 9.322], [5.468, 0.118, 4.469], [7.882, 5.846, 8.82], [0.346, 10.644, 2.979], [7.712, 7.528, 5.842], [11.261, 0.515, 8.279], [6.078, 7.251, 11.254], [1.781, 10.186, 10.894], [6.899, 3.341, 8.523], [3.756, 9.66, 7.408], [6.04, 0.819, 7.463], [1.436, 2.883, 8.222], [0.377, 4.975, 9.562], [1.165, 1.1, 0.909], [10.369, 7.03, 6.435], [2.807, 1.313, 3.125], [0.044, 0.862, 5.489], [0.81, 4.097, 0.92], [0.544, 9.892, 6.828]], "Ta": [[3.638, 9.77, 0.136], [0.468, 6.453, 5.522], [10.805, 9.049, 3.482], [5.349, 9.026, 8.073], [8.974, 11.323, 1.196], [11.027, 4.43, 11.111], [2.166, 4.722, 8.346], [0.934, 10.776, 1.093], [5.237, 1.359, 5.801], [7.922, 2.612, 10.198], [8.88, 6.341, 5.22], [6.381, 5.176, 8.147], [4.452, 3.782, 11.079], [6.229, 4.247, 4.415], [10.604, 10.978, 6.581], [11.164, 2.312, 8.624], [3.183, 4.421, 4.93], [8.647, 2.933, 6.642], [6.858, 8.558, 0.931], [10.324, 8.047, 0.453], [7.535, 11.199, 7.989], [4.424, 6.875, 10.416], [11.403, 2.703, 4.978], [1.93, 2.527, 2.113]]}}, "run_times": ["melt and quench on the learned potential PET-MAD-S 1.6 (with VASP's single points, to correct its pressure), 6 runs (100 atoms): 7,286 to 10,994 s each on 4 vCPUs (AMD EPYC).", "r²SCAN+rVV10 relaxation in VASP, 6 runs (100 atoms): 743 to 3,714 s each on 16 vCPUs (AMD EPYC, Intel Xeon).", "r²SCAN response to a field in VASP, 4 runs (100 atoms): 1,160 to 3,795 s each on 16 vCPUs (AMD EPYC, Intel Xeon).", "r²SCAN+rVV10 force constants in VASP, 4 runs (100 atoms): 911 to 1,500 s each on 16 vCPUs (AMD EPYC, Intel Xeon).", "r²SCAN+rVV10 elastic constants in VASP, 6 runs (100 atoms): 842 to 1,855 s each on 16 vCPUs (AMD EPYC, Intel Xeon).", "HSE06 levels in VASP, 4 runs (100 atoms): 293 to 529 s each on 16 vCPUs (AMD EPYC, Intel Xeon).", "r²SCAN optical spectrum in VASP, 4 runs (100 atoms): 1,030 to 1,357 s each on 16 vCPUs (AMD EPYC)."]}